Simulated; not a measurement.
{"formula": "YbRh2SiP", "space_group": "I4mm", "property": "orbital make-up of the electronic states", "method": {"name": "r²SCAN, with Löwdin's projections of the states", "program": "our DFT code", "known_error": "In our tests on 61 crystals, our DFT code and VASP agreed within 0.05 eV on a centre and 1 point on a share nine times in ten, but another choice of orbitals often changes a share by 10 to 60% of itself, and typically moves a centre by 0.1 eV, or by 0.3 for an early metal's d and 0.7 for a metal's p."}, "notes": ["Our DFT code projects the states on free atoms' orbitals, made orthogonal by Löwdin's method, and our own script averages over energy, so counts and shares are approximate.", "A shell's centre is the mean energy of the middle 80% of its filled states, over all its element's atoms, and its marks are the means around their 10% and 90% points. Its count includes its share of the bonds, so a formally empty shell has one too.", "Energies are from the Fermi level, and states are counted down to −12 eV, or −17 for Yb 5d, Si 3p and P 3p. A shell may have gaps between its marks, so its centre is a mean and needn't be a level. Weight in a distant band can pull a mark far out, and the centre too.", "Densities of states are of both spins, and are converged to about 5%, except beside narrow peaks and in dips. Those at the Fermi level are averaged over about 0.1 eV, so beside a steep edge they take in its tail.", "The rest of the states lies in shells that aren't named, such as most elements' outer s, or in no orbital, as between the atoms. Most metals' empty p shells aren't projected on, so their neighbours' counts and shares take in part of that weight.", "The d shell of Yb is wide enough to take in part of the neighbours' states, so its weight in the filled states and at the Fermi level can be too high.", "These states are calculated without spin–orbit coupling, which would split Yb 4f.", "The remaining notes are on the crystal's structure and ground state.", "r²SCAN binds trivalent Yb too weakly, by about 0.6 eV for each Yb atom beyond its usual error, and divalent YbCl₂ by 0.4, in our tests against measurement. It also puts Yb's filled 4f levels too high, which narrows the gap of a compound of divalent Yb or closes it."], "caution": "The crystal's structure or ground state is in some doubt; see the notes after the results.", "values": {"filled_shells": {"Yb 5d": {"electrons_per_atom": 2.0, "centre_eV": null, "lower_mark_eV": null, "upper_mark_eV": -0.6}, "Yb 4f": {"electrons_per_atom": 13.7, "centre_eV": -0.39, "lower_mark_eV": -0.5, "upper_mark_eV": -0.3}, "Rh 4d": {"electrons_per_atom": 8.3, "centre_eV": -3.49, "lower_mark_eV": -5.9, "upper_mark_eV": -1.5}, "Si 3p": {"electrons_per_atom": 2.6, "centre_eV": -4.39, "lower_mark_eV": -7.3, "upper_mark_eV": -1.4}, "P 3p": {"electrons_per_atom": 3.5, "centre_eV": -5.06, "lower_mark_eV": -7.4, "upper_mark_eV": -1.5}}, "states_at_the_fermi_level_per_eV_per_atom": 0.6, "mean_states_per_eV_per_atom_in_ranges_from_the_fermi_level": {"−1.5 to 0 eV": 2.23, "−0.3 to 0 eV": 1.61, "0 to 0.3 eV": 0.56, "0 to 1.5 eV": 0.46}, "shares_at_the_fermi_level_percent": {"Yb 4f": 38, "Rh 4d": 30, "Yb 5d": 12, "P 3p": 9, "Si 3p": 5, "the rest": 6}, "states_at_the_fermi_level_per_eV_per_atom_of_its_element": {"Yb 5d": 0.35, "Yb 4f": 1.13, "Rh 4d": 0.45, "Si 3p": 0.16, "P 3p": 0.28}}, "structure": {"cell": {"a": 3.99, "c": 9.852}, "sites": [["Yb", "2a", 0, 0, 0], ["Rh", "4b", 0, 0.5, 0.2472], ["Si", "2a", 0, 0, 0.3788], ["P", "2a", 0, 0, 0.6145]], "relaxed_in": "r²SCAN", "starting_structure": "a calculated one from the Open Quantum Materials Database"}, "ground_state": {"method": "r²SCAN", "program": "our DFT code", "energy_above_hull_meV_per_atom": 0, "magnetic_order": "none"}, "notes_on_the_results": {"notes": ["Part of Yb 5d lies far down, among the s bands, which pull its lower mark down to −11.3 eV, and can pull its centre too, which comes out at −4.41 eV, so neither is given as a value.", "Within 1.5 eV of the Fermi level the density of states, per eV and atom and averaged over about 0.1 eV, is highest (10.63) at −0.40 eV. It stays above half of that from −0.53 to −0.28 eV. Within 1.5 eV of the Fermi level it is lowest (0.33) at the upper end of that range.", "The remaining notes are on the crystal's structure and ground state.", "Spin–orbit coupling takes the ground state's density of states at the Fermi level from 0.60 to 1.04 per eV per atom. So large a change may come from a sharp peak, and is then unreliable."]}, "run_times": {"this_property": ["Our DFT code, r²SCAN single point with density of states (5 atoms, 10×10×10 k-mesh, 18×18×18 k-mesh for the density of states): 39 s on 4 vCPUs (AMD EPYC)."]}}